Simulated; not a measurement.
{"formula": "BiIn2GaSe6", "space_group": "C2/c", "property": "electric field gradients and quadrupole couplings", "method": {"name": "r²SCAN+rVV10", "program": "dft", "known_error": "In our tests on 74 crystals, 83 quadrupole couplings of various elements lay typically 10% from the measured ones, and within 25% four times in five, though small ones can be far off."}, "notes": ["The gradients are for atoms at rest. Vzz is the tensor's principal value of largest size. A coupling is the size of eQVzz/h, for the isotope's tabulated quadrupole moment Q (Stone, IAEA, INDC(NDS)-0833, 2021, and for Bi arXiv:2503.19488). A site's number counts its element's sites in the structure's order. The gradients are calculated with harder PAW data than usual, which can change the gradients at elements other than Bi by about a tenth.", "Spin–orbit coupling is left out, which can move the gradients at and beside Bi and In. In our tests it moved some heavy elements' by next to nothing, and Bi's in Bi₂Se₃ by over half.", "The remaining notes are on the crystal's structure and ground state.", "Without spin–orbit coupling, the gap in r²SCAN+rVV10 of a compound of Pb, Bi or Po can be far wider than the real one, as it is in PbTe and Bi₂Te₃.", "With spin–orbit coupling a gap in r²SCAN+rVV10 is usually too narrow, so it needn't be nearer the real one than the gap without."], "caution": "Some of these results are doubtful; see the notes after them.", "values": {"sites": {"Bi": {"Vzz_1e21_V_per_m2": -10.1, "asymmetry": 0.85, "Vzz_axis": "towards a neighbouring Se", "isotope": "209Bi", "quadrupole_coupling_size_MHz": 103, "highest_NQR_line_MHz": 16.1}, "In": {"Vzz_1e21_V_per_m2": -12.8, "asymmetry": 0.54, "isotope": "115In", "quadrupole_coupling_size_MHz": 238, "highest_NQR_line_MHz": 38.7}, "Ga": {"Vzz_1e21_V_per_m2": -4.56, "asymmetry": 0.75, "isotope": "69Ga", "quadrupole_coupling_size_MHz": 18.9, "highest_NQR_line_MHz": 10.3}, "Se1": {"Vzz_1e21_V_per_m2": -6.68, "asymmetry": 0.57}, "Se2": {"Vzz_1e21_V_per_m2": -19.4, "asymmetry": 0.73}, "Se3": {"Vzz_1e21_V_per_m2": 12.9, "asymmetry": 0.74}}}, "structure": {"cell": {"a": 12.893, "b": 13.524, "c": 7.109, "beta": 111.88}, "sites": [["Bi", "4e", 0, 0.0943, 0.25], ["In", "8f", 0.1067, 0.4114, 0.1446], ["Ga", "4e", 0, 0.8272, 0.25], ["Se", "8f", 0.1329, 0.0642, 0.6788], ["Se", "8f", 0.1331, 0.2294, 0.0718], ["Se", "8f", 0.1234, 0.4102, 0.5262]], "relaxed_in": "r²SCAN+rVV10", "starting_structure": "a calculated one from the Alexandria database"}, "ground_state": {"method": "r²SCAN+rVV10", "program": "dft", "energy_above_hull_meV_per_atom": 73, "magnetic_order": "none"}, "notes_on_the_results": {"notes": ["By Löwdin's projections, Bi's p orbital along the axis of Vzz holds 0.76 electrons, and the two across it 0.74 each on average. These counts move charge from anions to cations, so they compare only between sites with like neighbours, and to about 0.03 electron. In our tests an imbalance of under 0.2 electron followed the gradient poorly.", "Where the asymmetry is near 1, Vzz's sign and axis say little.", "The remaining notes are on the crystal's structure and ground state.", "The crystal's strongest bonds, judged by their lengths, formed layers before its relaxation, and now form a three-dimensional network.", "The ground state's band edges weren't searched for again with spin–orbit coupling, so its gap with that may be too wide."]}, "run_times": {"this_property": ["r²SCAN+rVV10 single point with electric field gradients (20 atoms, 75 k-points, 800 eV cutoff): 71 s on 16 vCPUs (AMD EPYC).", "r²SCAN+rVV10 single point (20 atoms, 75 k-points): 31 s on 16 vCPUs (AMD EPYC).", "Together these used 27 vCPU-minutes."]}}